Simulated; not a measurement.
{"film": "Al3Ti", "face": "Al₃Ti(110)", "precursor": "TiBr4", "co_reactants": ["AlH3(N(CH3)3)"], "about": "A calculated cycle of thermal atomic layer deposition (ALD), in growth on one face of the film itself, so it says nothing of nucleation on another material. Its values are calculated, and use a measurement only where they say so. The precursor and the process may never have been tried, and volatility wasn't calculated. * marks an adsorbed species, (g) a gas and (s) a solid. Formulas show which atoms are joined, and no multiple bonds.", "caveat": "In rev-vdW-DF2's tests of this slab with Cl, CO and an adatom, a finer k-mesh than the energies' moved an energy of adsorption by up to 0.03 eV (1.9%), a wider cell (where the site was the same) by 0.007 eV (0.5%), and more held layers by 0.07 eV (4.5%), where the percentages are of those energies' mean size.", "series": ["Thermal ALD on Al₃Ti(110) with AlH3(N(CH3)3), in which the metal's precursor changes", "Thermal ALD on Al₃Ti(110) from TiBr4, in which the co-reactant changes", "Thermal ALD from TiBr4 and AlH3(N(CH3)3), in which the film or its face changes"], "conditions": "TiBr4 at 10 Pa for 2 s, then AlH3(N(CH3)3) at 100 Pa for 10 s, each followed by 5 s in vacuum.", "method": {"slab": "The slab was cut from the crystal at rev-vdW-DF2's lattice (a = 3.833, c = 8.610 Å), and is 8.1 Å thick, with its lowest 57% of atoms held and Al outermost. In rev-vdW-DF2 it had the lowest surface energy of 23 endings of 9 low-index faces that aren't polar, each in its smallest cell, at chemical potentials midway between those of the film's equilibria with its two neighbouring solids.", "dft": "Plane-wave PAW DFT in our DFT code. Each adsorbed fragment and each step was calculated alone on a slab about 11 to 14 Å wide. Learned potentials proposed poses and paths, and rev-vdW-DF2 gave the structures and the adsorbates' harmonic vibrations. r²SCAN+rVV10, optB88-vdW and RPBE are single points on those. optB88-vdW is close kin to rev-vdW-DF2, so their agreement shows little. RPBE has no dispersion, and can leave a molecule unbound on those structures, which acts as a false barrier to its landing, so its kinetics means little for bulky precursors.", "network": "The steps were listed by rule: the loss of each ligand, the scissions of small fragments, chosen transfers of H and of ligands, and the ways to volatile products. A step outside that list may be faster. A metal complex or silane that any of our cycles doses is taken only in the pose in which it lands, even where a step makes it on the face. Some have a form that is lower by 0.2 to about 2 eV, so such a step can be far too slow. A larger ligand breaks down only by the one or two routes that a rough search with the learned potential PET-MAD found easiest, and takes H in one order. That choice matters: for one Ru precursor, adding other cycles' carbon fragments cut the growth 7 to 600 times, and the precursor's own deposition thousands of times. The co-reactant by itself runs on all this cycle's steps, which depend on the precursor's ligands, so its own deposit, and whether growth counts as self-limited, can differ greatly between cycles on one face.", "rates": "Harmonic transition-state theory, on the adsorbates' own modes less a saddle's lowest, with those under 50 cm⁻¹ raised to that, and ideal gases with their full entropy. There's no tunnelling, and equivalent paths count once. Diffusion and a molecule's landing in its adsorbed state are assumed to have no barrier. An atom joins or leaves a solid, with no barrier, as a bare adatom. On a flat face a lone one usually lies well above the solid, so the last ligand may leave more easily at a real step or island. A metal atom can also do so with one of the face's O, as at a kink, and in a further run with one halogen. Either can give etching, which may or may not be real. Where DFT's layers of a compound film's own elements, or of Al or Zn, gather into islands, atoms also pass straight between those and the solids, which can speed etching as well as growth, though a step's values are a lone adatom's. Other atoms first have to leave theirs.", "simulation": "Our own mean-field rate equations, with 15 sites a nm² and nothing fitted to measurements, ran from the clean face for up to 100 cycles. Residues can go on building up for thousands, so even a growth that isn't marked as still changing may later fall, or stop. By-products never return, one with a metal, Si or B but no C or H leaves no faster than its vapour pressure in that functional allows (where it isn't also a reactant, and the calculated solids and 100 Pa of O2 can make it up; RPBE's is often many powers of ten above the others', and can give false etching), and the face keeps its structure. In a cycle, residues stay on top and block the face, and a solid that their chemical potentials favour is only noted. The precursor was also run by itself, on the steps that all its cycles on this face share, and once more with its metal's carbides, nitrides, oxides and phosphides free to grow and one atomic layer of the film within reach. Any carbon of its own can also become graphite, with no barrier, in a third such run, and in no other. In those three its own O, and its N except on a nitride, are crowded as its other fragments are. No other solid has a surface of its own, so the model can miss the growth of an oxide that ends a real window. The cycles ended sooner only where they repeated exactly, or were very slow to integrate. Any others are marked as still changing if their deposit varied by over 5% plus 0.005 atoms a nm² in the last 30, unless they swing. A swing's mean can depend on the time steps. The metal and each calculated compound of the film's two elements can grow, with no barrier to nucleation or to mixing, though a bare metal atom reaches a compound only through its pure solid, and one atomic layer of the earlier film can react in each cycle, or in the whole of a reactant's run by itself. Many windows rest on that depth. Bare foreign adatoms that are under 1e-20 a site name no solid, unless the face also holds islands of them, or bare carbon chains.", "crowding": "A fragment's binding weakens as in DFT's layers of it, or of one with the same two or more atoms other than H, and steeply beyond the densest, which a small cell can make too sharp for a large ligand. Any other, and NH3, is raised by the layer's spreading pressure times its van der Waals footprint, and if it's volatile by at most its binding. Any attraction in DFT's layers is left out, unless single atoms gather into islands. A gas with a calculated vapour pressure counts as volatile above 1e-4 Pa, a sharp switch that can itself start or stop the growth. Only this cycle's own layers lend their curves, so another cycle on this face may crowd the same fragment differently. A molecule that may lie on top of the layer takes almost no room, so one that evaporates slowly can pile up past a layer. A metal complex's saddle is raised as its reactants are, and any other by the mean of its two sides. There are no hydrogen bonds between unlike species, so NH3 and H2O are hindered too much. In 5678 of our rev-vdW-DF2 calculations of a fragment or a saddle in a layer of another, made after this rule was chosen, the mean rise was 0.52 eV, and 0.80 eV by this rule, whose mean error was 0.50 eV (77% of the rises' mean size). 40% of those layers were of O, CO, Cl or F, and 75% on pure metals. A full layer can jam, since a step's products need their whole size in it, which can give a false lack of growth. Growth can be very sensitive to those sizes: making one residue 7% smaller cut one cycle's a hundredfold, and giving fragments that differ only in H their own sizes, in place of one, moved some onsets by over 200 K, in several functionals alike. The model also assumes that H crowds only H, that bare metal atoms crowd only each other, that a co-reactant's own O, N, halogen, Si, B, Al or Zn species crowd only each other (but for O beside a halide or oxide precursor), and that all the rest crowd each other. In DFT's layers those groups do crowd each other. The assumption stands in for a real layer's defects and for reactions on top of it, so the groups' amounts can add up to more than a real face holds. One further run has a single group. Where a layer was calculated in two cells, and its lone fragment binds more strongly in the wider one than in the narrower, that gain is left out, as is any smaller repulsion. Once off its Al, the alane's amine is crowded with the precursor's residues, on its own layer's curve, but is raised by at most its binding."}, "checks_against_measurements": ["This model missed our pass mark against published processes (70% of each outcome right, and temperatures within 50 K, better than guessing their median and 75% in order). So did an earlier version, whose cases guided its changes. It ran at its own doses, on flat faces, and is fitted to no case, but wasn't built blind to any. Growth counted, self-limited or not, at any temperature that the paper tried, unless one foreign solid stayed favoured. The figures are rev-vdW-DF2's. Its new cases are too few for a pass. Of 6 processes that grew the metal, it grew it in 3, but all of those are just old cases with one more dose. In 6 that grew an oxide or a nitride, it grew no metal, but nothing else either. For 7 precursors, its temperatures of decomposition were a mean 219 K from the published ones (42% of the absolute temperature; +162 K with its sign), or 120 K (23%; +40 K) if their carbon can become graphite, against 85 K for guessing their median. Many of the published ones are only upper bounds, and one is disputed. On the old cases, which are no test of the changes, it grew the metal in 19 of the 24 that did (RPBE in 4, and rev-vdW-DF2 in 2 if every adsorbate crowds every other), and wrongly in 3 of the 11 that didn't. It was off by 78 K (16%; +58 K) in 18 lowest reported temperatures of growth, against 47 K for guessing, and by 267 K (50%; +255 K) in 8 of decomposition, or 126 K (24%; +37 K) with graphite, against 86 K. Temperatures outside 50 to 650 °C count as those ends, and without graphite 9 of the 15 precursors didn't decompose below 650 °C. Most of the processes that grew the metal burn the ligands of Ru, Rh or Ir, and none confirms the model's growth from a chloride, or of a silicide or an aluminide.", "Against the tabulated enthalpies of 26 whole reactions of 12 precursors (halides, carbonyls and RuO₄), for each molecule of precursor, the mean absolute error was 1.57 eV (47% of the mean size) in rev-vdW-DF2, 1.59 (47%) in r²SCAN+rVV10, 1.94 (57%) in optB88-vdW and 1.76 (52%) in RPBE. Every one was too far uphill in every method, so the methods' spread doesn't show this error. VASP repeated three of them in all but RPBE, and was a further 0.05 to 0.36 eV uphill (2% to 13% of the error). In rev-vdW-DF2, 93 differences between them of over 0.3 eV (5.1 on average) were 15% off, and 95% had the right sign. So rev-vdW-DF2 missed our pass mark (0.5 eV and 15%). For 3 that burn two precursors' ligands, the mean absolute error was 5.53 eV (8.9% of the mean size) in rev-vdW-DF2, 4.46 (7.1%) in r²SCAN+rVV10, 5.67 (9.1%) in optB88-vdW and 4.88 (7.8%) in RPBE. So rev-vdW-DF2 missed our pass mark (the same).", "Against 15 barriers of small molecules on Ru, Rh, Ir and NiAl, derived from measurements (three are those of functionals that match molecular beams, one of them RPBE), the mean absolute error was 0.41 eV (46% of the mean size) in rev-vdW-DF2, 0.50 (55%) in r²SCAN+rVV10, 0.35 (39%) in optB88-vdW and 0.16 (18%) in RPBE. On average rev-vdW-DF2 put the 7 from the gas 0.56 eV (77%) too low, the 5 splittings on the surface 0.29 eV (31%) too low and the 3 recombinations 0.28 eV (22%) too high. In rev-vdW-DF2, 29 differences between them of over 0.2 eV (0.87 on average) were 58% off, and 86% had the right sign. So rev-vdW-DF2 missed our pass mark (0.2 eV and 25%, with differences under 50% off and 85% right in sign). RPBE met it. Trends between faces are barely tested. No measured case had a halogen, a precursor or a large ligand, or was on Mo or a silicide.", "Against 9 binding energies of H, O and small molecules on Ru, Rh and Ir, derived from measurements, the mean absolute error was 0.33 eV (29% of the mean size) in rev-vdW-DF2, 0.49 (43%) in r²SCAN+rVV10, 0.33 (29%) in optB88-vdW and 0.29 (25%) in RPBE. In rev-vdW-DF2, all of them were too strong. RPBE's error is mostly that of NH₃ and two alkanes, which it binds too weakly or not at all. In rev-vdW-DF2, 7 differences between them of over 0.2 eV (0.61 on average) were 25% off, and 100% had the right sign. So rev-vdW-DF2 missed our pass mark (0.2 eV and 25%, with differences under 50% off and 85% right in sign). Trends between faces are barely tested. No measured case had a halogen, a precursor or a large ligand, or was on Mo or a compound."], "this_network": {"fragments": 66, "steps": {"with a saddle": 100, "with no saddle on their lowest proposed path": 3, "with an estimated top": 2, "dropped, since a fragment of theirs falls apart by itself": 1}, "layers": 15}, "how_steps_are_given": "Each functional's list is the reaction energy and the barrier (electronic, in eV), and log10 of the rate constant per second at 200, 300 and 400 °C. All are for the bare face, and count from reactants that lie apart, so crowding changes them. A rate is the constant times each reactant's coverage, and a landing's is for one site at its dose's pressure. The bonds and the prefactor are rev-vdW-DF2's, and the prefactor goes with the electronic barrier at 300 °C. The lists of fastest steps rank only scissions, chosen transfers and desorption, and not additions or most other reverse steps, which may be faster.", "cycle": {"simulation": "rev-vdW-DF2's at 250 °C", "outcome": "the cycles deposit an excess of the co-reactant's metal, off the film's composition; the co-reactant by itself, from the clean face, goes on depositing its own metal", "its last cycle's balance for each Ti atom, to two figures, without traces but with side reactions, which an endless supply of gas can make huge": "2.2e+07 AlH3(N(CH3)3)(g) + 23 TiBr4(g) → 0.99 Al3Ti(s) + 2.2e+07 Al(s) + 7.5 AlBr3(g) + 22 TiBr3(g) + 0.45 AlHBr2(g) + 1.8 AlH2Br(g) + 0.62 AlH3(g) + 0.24 AlBr(g) + 2.2e+07 N(CH3)3(g) + 3.3e+07 H2(g)", "route": "One closed route along that cycle's net flows, for one unit of Al3Ti. Others run beside it, so its net reaction needn't be the balance.", "net": {"reaction": "13/3 AlH3(N(CH3)3)(g) + TiBr4(g) → Al3Ti(s) + 4/3 AlBr3(g) + 13/3 N(CH3)3(g) + 13/2 H2(g)", "electronic energy, and free energy at 200, 300 and 400 °C with each gas at 1 bar, in eV": {"rev-vdW-DF2": [-0.63, -4.74, -5.53, -6.34], "r²SCAN+rVV10": [-0.62, -4.73, -5.53, -6.33], "optB88-vdW": [0.18, -3.93, -4.73, -5.53], "RPBE": [-1.58, -5.69, -6.49, -7.29]}, "agreement": "The functionals agree on the sign at 300 °C, where they differ by up to 1.76 eV, or 32% of its mean size.", "by_other_methods": {"about": "Enthalpy at 298 K, partly from measurement. The gases and the solid's free atoms are in each method, in Gaussians, with rev-vdW-DF2's vibrations. The atoms condense by their elements' measured enthalpies of sublimation (CRC Handbook, 2000), and a compound forms from its elements in rev-vdW-DF2. It has no spin–orbit coupling, whose lowering of a heavy atom would put deposition further downhill. No rate or simulation uses it. Against the tabulated enthalpies of 12 reductions of gaseous halides and oxides by H₂, the mean absolute error was 0.46 eV (20% of the mean size) in ωB97M-V, 0.55 (23%) in ωB97M(2) and 0.35 (15%) in CCSD(T). So ωB97M-V missed our pass mark (0.5 eV and 15%). On the 26 reactions by which the slabs' methods were checked, the mean absolute error was 0.72 eV (21% of the mean size) in ωB97M-V, 0.85 (25%) in ωB97M(2) and 0.32 (9.4%) in CCSD(T). On the 3 that burn ligands, the mean absolute error was 1.68 eV (2.7% of the mean size) in ωB97M-V, 1.68 (2.7%) in ωB97M(2) and 0.32 (2.1%) in CCSD(T) (on the 1 that gave a value). No scored case had Rh or Ir.", "enthalpy_at_25_°C_eV": {"CCSD(T)": -0.92, "ωB97M-V": -1.4, "ωB97M(2)": -0.69}}}, "doses": [{"dose": "TiBr4", "sum": "TiBr4(g) + 13/3 Al* → Al3Ti(s) + 4/3 AlBr3(g)", "steps": [{"step": "TiBr4(g) → TiBr4*", "rev-vdW-DF2": [-2.3, 0.0, 3.6, 3.6, 3.5], "r²SCAN+rVV10": [-2.47, 0.0, 3.6, 3.6, 3.5], "optB88-vdW": [-2.31, 0.0, 3.6, 3.6, 3.5], "RPBE": [-1.0, 0.0, 3.6, 3.6, 3.5]}, {"step": "TiBr4* → TiBr3* + Br*", "note": "Its lowest proposed path had no saddle. Any further barrier is the height of a pose on that path over the lowest one.", "rev-vdW-DF2": [0.18, 0.28, 10.8, 11.4, 11.9], "r²SCAN+rVV10": [0.13, 0.24, 11.2, 11.8, 12.2], "optB88-vdW": [0.18, 0.27, 10.9, 11.5, 11.9], "RPBE": [0.01, 0.21, 11.6, 12.1, 12.4], "log10_prefactor": 13.9}, {"step": "TiBr3* → TiBr2* + Br*", "note": "Its lowest proposed path had no saddle. Any further barrier is the height of a pose on that path over the lowest one.", "rev-vdW-DF2": [0.2, 0.27, 10.5, 11.1, 11.5], "r²SCAN+rVV10": [0.2, 0.26, 10.6, 11.2, 11.6], "optB88-vdW": [0.2, 0.26, 10.6, 11.2, 11.6], "RPBE": [0.09, 0.21, 11.2, 11.6, 12.0], "log10_prefactor": 13.5}, {"step": "TiBr2* → TiBr* + Br*", "rev-vdW-DF2": [0.6, 0.73, 4.7, 6.1, 7.0], "r²SCAN+rVV10": [0.54, 0.68, 5.3, 6.5, 7.4], "optB88-vdW": [0.59, 0.72, 4.8, 6.1, 7.1], "RPBE": [0.37, 0.55, 6.6, 7.6, 8.3], "bonds_at_the_saddle": "Ti–Br 3.49 Å", "log10_prefactor": 12.5}, {"step": "TiBr* → Ti* + Br*", "rev-vdW-DF2": [0.86, -0.3, 2.0, 3.5], "r²SCAN+rVV10": [0.97, 1.27, -0.9, 1.4, 3.1], "optB88-vdW": [0.87, 1.22, -0.4, 1.9, 3.5], "RPBE": [1.0, 1.31, -1.4, 1.1, 2.8], "bonds_at_the_saddle": "Ti–Br 4.88 Å", "log10_prefactor": 12.6}, {"step": "Al* + Br* → AlBr*", "times": "4/3", "rev-vdW-DF2": [-0.22, 0.39, 8.2, 9.0, 9.5], "r²SCAN+rVV10": [-0.28, 0.47, 7.4, 8.3, 8.9], "optB88-vdW": [-0.22, 0.39, 8.3, 9.0, 9.5], "RPBE": [-0.27, 0.39, 8.2, 9.0, 9.5], "bonds_at_the_saddle": "Al–Br 2.91 Å", "log10_prefactor": 12.4}, {"step": "AlBr* + Br* → AlBr2*", "times": "4/3", "rev-vdW-DF2": [-0.33, 0.0, 12.4, 12.4, 12.4], "r²SCAN+rVV10": [-0.33, 0.02, 12.1, 12.1, 12.2], "optB88-vdW": [-0.32, 0.0, 12.4, 12.4, 12.4], "RPBE": [-0.24, 0.06, 11.7, 11.8, 11.9], "bonds_at_the_saddle": "Al–Br 3.17 Å", "log10_prefactor": 12.4}, {"step": "AlBr2* + Br* → AlBr3*", "times": "4/3", "rev-vdW-DF2": [-0.06, 0.03, 11.8, 11.9, 11.9], "r²SCAN+rVV10": [-0.07, 0.05, 11.7, 11.8, 11.8], "optB88-vdW": [-0.08, 0.03, 11.8, 11.9, 11.9], "RPBE": [0.01, 0.13, 10.8, 11.1, 11.2], "bonds_at_the_saddle": "Al–Br 3.06 Å", "log10_prefactor": 12.2}, {"step": "AlBr3* → AlBr3(g)", "times": "4/3", "rev-vdW-DF2": [2.2, 2.2, -5.9, -2.0, 0.7], "r²SCAN+rVV10": [2.27, 2.27, -6.6, -2.6, 0.2], "optB88-vdW": [2.18, 2.18, -5.7, -1.9, 0.8], "RPBE": [1.28, 1.28, 3.9, 6.1, 7.6], "log10_prefactor": 17.3}, {"step": "Ti* → Ti(s)", "reaction_energy_eV": {"rev-vdW-DF2": -0.8, "r²SCAN+rVV10": -0.58, "optB88-vdW": -0.79, "RPBE": -0.67}}, {"step": "1/3 Ti(s) + Al* → 1/3 Al3Ti(s)", "times": "3", "reaction_energy_eV": {"rev-vdW-DF2": -0.56, "r²SCAN+rVV10": -0.66, "optB88-vdW": -0.54, "RPBE": -0.55}}]}, {"dose": "AlH3(N(CH3)3)", "sum": "13/3 AlH3(N(CH3)3)(g) → 13/3 Al* + 13/3 N(CH3)3(g) + 13/2 H2(g)", "steps": [{"step": "AlH3(N(CH3)3)(g) → AlH3(N(CH3)3)*", "times": "13/3", "rev-vdW-DF2": [-1.46, 0.0, 4.9, 4.9, 4.9], "r²SCAN+rVV10": [-1.67, 0.0, 4.9, 4.9, 4.9], "optB88-vdW": [-1.39, 0.0, 4.9, 4.9, 4.9], "RPBE": [-0.62, 0.0, 4.9, 4.9, 4.7]}, {"step": "AlH3(N(CH3)3)* → AlH2(N(CH3)3)* + H*", "times": "13/3", "rev-vdW-DF2": [-0.16, 0.06, 13.0, 13.0, 13.1], "r²SCAN+rVV10": [-0.19, 0.06, 13.0, 13.0, 13.1], "optB88-vdW": [-0.12, 0.11, 12.3, 12.5, 12.6], "RPBE": [-0.11, 0.15, 11.9, 12.1, 12.3], "bonds_at_the_saddle": "Al–H 2.17 Å", "log10_prefactor": 13.5}, {"step": "AlH2(N(CH3)3)* → AlH(N(CH3)3)* + H*", "times": "13/3", "rev-vdW-DF2": [0.18, 0.42, 9.3, 10.0, 10.5], "r²SCAN+rVV10": [0.2, 0.48, 8.5, 9.4, 10.0], "optB88-vdW": [0.22, 0.46, 8.8, 9.6, 10.2], "RPBE": [0.23, 0.51, 8.3, 9.2, 9.8], "bonds_at_the_saddle": "Al–H 2.09 Å", "log10_prefactor": 13.6}, {"step": "AlH(N(CH3)3)* → Al(N(CH3)3)* + H*", "times": "13/3", "rev-vdW-DF2": [0.15, 0.51, 7.4, 8.3, 9.0], "r²SCAN+rVV10": [0.1, 0.58, 6.6, 7.7, 8.5], "optB88-vdW": [0.19, 0.49, 7.6, 8.5, 9.1], "RPBE": [0.11, 0.5, 7.5, 8.4, 9.1], "bonds_at_the_saddle": "Al–H 3.40 Å", "log10_prefactor": 12.8}, {"step": "Al(N(CH3)3)* → Al* + N(CH3)3*", "times": "13/3", "rev-vdW-DF2": [-0.16, 0.51, 8.4, 9.3, 9.9], "r²SCAN+rVV10": [-0.02, 0.73, 6.1, 7.4, 8.3], "optB88-vdW": [-0.18, 0.48, 8.7, 9.6, 10.1], "RPBE": [-0.02, 0.36, 9.9, 10.6, 11.0], "bonds_at_the_saddle": "Al–N 3.14 Å", "log10_prefactor": 13.8}, {"step": "N(CH3)3* → N(CH3)3(g)", "times": "13/3", "rev-vdW-DF2": [1.04, 1.04, 6.6, 8.3, 9.4], "r²SCAN+rVV10": [1.13, 1.13, 5.7, 7.5, 8.8], "optB88-vdW": [1.1, 1.1, 6.0, 7.8, 9.0], "RPBE": [0.27, 0.27, 13.0, 13.1, 13.1], "log10_prefactor": 17.4}, {"step": "2 H* → H2*", "times": "13/2", "note": "Its top is the highest of several saddles.", "rev-vdW-DF2": [0.25, 0.7, 6.2, 7.6, 8.6], "r²SCAN+rVV10": [0.32, 0.78, 5.4, 7.0, 8.1], "optB88-vdW": [0.21, 0.68, 6.4, 7.8, 8.8], "RPBE": [-0.02, 0.54, 7.9, 9.1, 9.9], "bonds_at_the_saddle": "H–H 0.78 Å", "log10_prefactor": 13.8}, {"step": "H2* → H2(g)", "times": "13/2", "rev-vdW-DF2": [0.05, 0.05, 11.3, 11.2, 11.1], "r²SCAN+rVV10": [0.05, 0.05, 11.3, 11.2, 11.2], "optB88-vdW": [0.06, 0.06, 11.1, 11.1, 11.0], "RPBE": [-0.01, 0.0, 11.9, 11.8, 11.6], "log10_prefactor": 11.7}]}]}, "competing_reactions": {"fastest_steps_of_each_reactant_and_ligand": {"TiBr4*": [{"step": "TiBr4* → TiBr3* + Br*", "values": "as above"}, {"step": "TiBr4* + AlH2* → TiBr3* + AlH2Br*", "rev-vdW-DF2": [-0.06, 0.22, 10.4, 10.8, 11.1], "r²SCAN+rVV10": [-0.17, 0.18, 10.8, 11.2, 11.4], "optB88-vdW": [-0.07, 0.22, 10.5, 10.8, 11.1], "RPBE": [-0.26, 0.21, 10.5, 10.9, 11.2], "bonds_at_the_saddle": "Ti–Br 3.54 Å, Br–Al 2.48 Å", "log10_prefactor": 12.8}, {"step": "TiBr4* + Al* → TiBr3* + AlBr*", "rev-vdW-DF2": [-0.03, 0.56, 7.3, 8.3, 9.1], "r²SCAN+rVV10": [-0.15, 0.61, 6.8, 7.9, 8.7], "optB88-vdW": [-0.04, 0.54, 7.5, 8.5, 9.2], "RPBE": [-0.26, 0.47, 8.2, 9.1, 9.7], "bonds_at_the_saddle": "Ti–Br 4.51 Å, Br–Al 3.06 Å", "log10_prefactor": 13.2}, {"step": "TiBr4* → TiBr4(g)", "rev-vdW-DF2": [2.3, 2.3, -6.4, -2.3, 0.5], "r²SCAN+rVV10": [2.47, 2.47, -8.2, -3.8, -0.7], "optB88-vdW": [2.31, 2.31, -6.5, -2.4, 0.5], "RPBE": [1.0, 1.0, 7.5, 9.1, 10.3], "log10_prefactor": 17.9}], "AlH3(N(CH3)3)*": [{"step": "AlH3(N(CH3)3)* → AlH2(N(CH3)3)* + H*", "values": "as above"}, {"step": "AlH3(N(CH3)3)* → AlH3* + N(CH3)3*", "rev-vdW-DF2": [-0.12, 0.57, 7.4, 8.5, 9.2], "r²SCAN+rVV10": [-0.08, 0.7, 6.1, 7.3, 8.2], "optB88-vdW": [-0.14, 0.54, 7.7, 8.7, 9.4], "RPBE": [-0.12, 0.46, 8.6, 9.4, 10.0], "bonds_at_the_saddle": "Al–N 2.77 Å", "log10_prefactor": 13.5}, {"step": "AlH3(N(CH3)3)* → AlH3(N(CH3)3)(g)", "rev-vdW-DF2": [1.46, 1.46, 2.7, 5.3, 7.1], "r²SCAN+rVV10": [1.67, 1.67, 0.4, 3.4, 5.5], "optB88-vdW": [1.39, 1.39, 3.5, 6.0, 7.7], "RPBE": [0.62, 0.62, 11.6, 12.6, 13.1], "log10_prefactor": 18.1}], "N(CH3)3*": [{"step": "N(CH3)3* → N(CH3)3(g)", "values": "as above"}, {"step": "N(CH3)3* → CH3N(CH2)CH3* + H*", "rev-vdW-DF2": [0.29, 1.57, -2.2, 0.4, 2.3], "r²SCAN+rVV10": [0.31, 1.63, -2.8, -0.1, 1.8], "optB88-vdW": [0.28, 1.63, -2.8, -0.1, 1.9], "RPBE": [0.49, 1.72, -3.8, -0.9, 1.2], "bonds_at_the_saddle": "C–H 1.52 Å", "log10_prefactor": 14.2}]}, "the_precursor_alone": {"about": "One dose and purge of the precursor on the clean face at 400 °C, in rev-vdW-DF2's simulation.", "gases_given_off_less_taken_up_per_nm2": {"TiBr3(g)": 52, "TiBr4(g)": -48, "AlBr3(g)": 11, "AlBr(g)": 0.21}, "left_on_each_nm2": {"Br*": 3.3}, "one_of_its_routes": "1/12 Al3Ti(s) + TiBr4(g) → 1/4 AlBr3(g) + 13/12 TiBr3(g)", "steps": [{"step": "TiBr4(g) → TiBr4*", "values": "as above"}, {"step": "TiBr4* → TiBr3* + Br*", "values": "as above"}, {"step": "TiBr3* → TiBr3(g)", "times": "13/12", "rev-vdW-DF2": [2.74, 2.74, -10.7, -5.8, -2.3], "r²SCAN+rVV10": [2.78, 2.78, -11.1, -6.1, -2.6], "optB88-vdW": [2.71, 2.71, -10.3, -5.5, -2.1], "RPBE": [1.61, 1.61, 1.4, 4.2, 6.1], "log10_prefactor": 18.4}, {"step": "1/3 Al3Ti(s) → 1/3 Ti(s) + Al*", "times": "1/4", "reaction_energy_eV": {"rev-vdW-DF2": 0.56, "r²SCAN+rVV10": 0.66, "optB88-vdW": 0.54, "RPBE": 0.55}}, {"step": "Ti(s) → Ti*", "times": "1/12", "reaction_energy_eV": {"rev-vdW-DF2": 0.8, "r²SCAN+rVV10": 0.58, "optB88-vdW": 0.79, "RPBE": 0.67}}, {"step": "Al* + Br* → AlBr*", "times": "1/4", "values": "as above"}, {"step": "AlBr* + Br* → AlBr2*", "times": "1/4", "values": "as above"}, {"step": "AlBr2* + Br* → AlBr3*", "times": "1/4", "values": "as above"}, {"step": "AlBr3* → AlBr3(g)", "times": "1/4", "values": "as above"}, {"step": "Ti* + Br* → TiBr*", "times": "1/12", "rev-vdW-DF2": [-0.86, 8.8, 9.4, 9.9], "r²SCAN+rVV10": [-0.97, 0.3, 9.3, 9.9, 10.2], "optB88-vdW": [-0.87, 0.36, 8.7, 9.4, 9.8], "RPBE": [-1.0, 0.31, 9.2, 9.7, 10.1], "bonds_at_the_saddle": "Ti–Br 4.88 Å", "log10_prefactor": 12.5}, {"step": "TiBr* + Br* → TiBr2*", "times": "1/12", "rev-vdW-DF2": [-0.6, 0.13, 11.1, 11.3, 11.5], "r²SCAN+rVV10": [-0.54, 0.14, 11.0, 11.2, 11.4], "optB88-vdW": [-0.59, 0.12, 11.1, 11.3, 11.5], "RPBE": [-0.37, 0.18, 10.5, 10.8, 11.1], "bonds_at_the_saddle": "Ti–Br 3.49 Å", "log10_prefactor": 12.4}, {"step": "TiBr2* + Br* → TiBr3*", "times": "1/12", "note": "Its lowest proposed path had no saddle. Any further barrier is the height of a pose on that path over the lowest one.", "rev-vdW-DF2": [-0.2, 0.07, 12.3, 12.5, 12.7], "r²SCAN+rVV10": [-0.2, 0.06, 12.5, 12.6, 12.8], "optB88-vdW": [-0.2, 0.06, 12.4, 12.6, 12.7], "RPBE": [-0.09, 0.12, 11.7, 12.1, 12.3], "log10_prefactor": 13.1}]}, "by_thermodynamics": {"about": "Each reactant's most favourable overall reaction by itself or with the film, whatever its rate, among the calculated solids and this network's gases, by rev-vdW-DF2's free energy at 300 °C.", "TiBr4": "none", "AlH3(N(CH3)3)": {"reaction": "3 Al3Ti(s) + AlH3(N(CH3)3)(g) → AlN(s) + 3 TiC(s) + 9 Al(s) + 6 H2(g)", "electronic energy, and free energy at 200, 300 and 400 °C with each gas at 1 bar, in eV": {"rev-vdW-DF2": [-2.67, -6.53, -7.11, -7.7], "r²SCAN+rVV10": [-2.65, -6.51, -7.09, -7.68], "optB88-vdW": [-2.82, -6.68, -7.26, -7.85], "RPBE": [-1.25, -5.11, -5.69, -6.28]}, "agreement": "The functionals agree on the sign at 300 °C, where they differ by up to 1.57 eV, or 23% of its mean size."}}, "decomposition_in_the_gas": {"method": "Single points in Gaussian bases in our DFT code, on PBE0-D3(BJ) structures, for the single steps that a search with the learned potential OrbMol-v2 found likeliest. Saddles have transition-state theory's rates, and bonds that break without one a ceiling, from rejoining at every collision. The rates are for 10 Pa of the vapour in 100 Pa of N2, and are forward ones alone, so less is lost where the products rejoin. Surfaces, chains and routes of several steps aren't counted, and can be far faster. Against 5 measured rates of silanes' and aluminium alkyls' eliminations at high pressure, the rates were off by a mean factor of 18.1 in ωB97M-V, 19.8 in PBE0-D3(BJ) and 86.0 in r²SCAN-D4. As free-energy barriers, in ωB97M-V, 8 differences between them of over 0.2 eV (0.68 on average) were 29% off, and 100% had the right sign. So ωB97M-V missed our pass mark (tenfold, with differences under 50% off and 85% right in sign). No transition metal's rate was checked, nor the slowing at low pressure. These rates aren't in the simulation.", "TiBr4": {"fastest_at_400_°C": "TiBr4 → TiBr3 + Br", "doubts": ["Some of these results are doubtful; see the notes after them."], "log10 of a ceiling on the calculated channels' forward rate per second at 200, 300 and 400 °C": {"ωB97M-V": [-13.8, -9.1, -5.9], "PBE0-D3(BJ)": [-16.9, -11.6, -7.9], "r²SCAN-D4": [-20.5, -14.4, -10.3], "ωB97M(2)": [-18.9, -13.2, -9.3], "CCSD(T)": [-18.2, -12.6, -8.8]}, "notes_on_the_results": {"doubts": ["ωB97M-V's energy of TiBr4 → TiBr3 + Br is 44 kJ/mol below CCSD(T)'s 334 (both electronic), so the main value is unsure."]}}, "AlH3(N(CH3)3)": {"fastest_at_400_°C": "AlH3(N(CH3)3) → AlH3 + N(CH3)3", "log10 of a ceiling on the calculated channels' forward rate per second at 200, 300 and 400 °C": {"ωB97M-V": [2.3, 4.2, 5.3], "PBE0-D3(BJ)": [2.3, 4.2, 5.3], "r²SCAN-D4": [2.0, 4.1, 5.2], "ωB97M(2)": [2.2, 4.2, 5.3], "CCSD(T)": [2.1, 4.1, 5.3]}}}}, "simulated_growth": {"about": "Simulated every 25 °C. Growth is the metal's atoms a nm² in the last cycle, and counts from 0.15. It's unlimited, as in chemical vapour deposition, if it's over 30 or if a dose of the precursor by itself still deposits over a quarter as much after 200 to 1,900 s of it, on the shared steps, which lack any traps or routes that this cycle's add. That deposit may then still be changing, by tenfold or more. What one reactant deposits otherwise is named at about that share, and etching is a net loss of the metal. Such rates assume an endless supply of gas. Self-limited growth needn't be saturated, since the cycle may clear the residues that stop a reactant by itself. A window is where growth is self-limited, the metal's share of the deposit is within 9 at.% of the film's, the precursor doesn't go on depositing with its residues, and no foreign solid is named. One is named only if it's favoured at the end of every dose (in unlimited growth, of the precursor's), among the elements and the incomplete set of compounds, nearly all binary, that were calculated. The face also has to hold over one atom a nm² of each of its foreign elements, even if only in whole ligands, so a solid may be favoured within a window too. Of several, the one that gains most for each of its atoms is named, though another may be more stable. All four functionals put every checked deposition from a halide, a carbonyl or RuO4 too far uphill, by about half of its enthalpy's mean size, so a lack of growth, or etching, may be false even where they agree.", "doubt": "No calculated solid limits how fast AlH2Br, AlH3 and AlHBr2 can leave, so that volatility is assumed. TiBr3 leaves as fast as its vapour pressure in the model allows at 175 to 200 °C in rev-vdW-DF2; 200 to 275 °C in r²SCAN+rVV10; 200 to 275 °C in optB88-vdW. That rate is an upper bound, and the pressure can be several powers of ten off, so any etching, onset or end of growth there is unsure. In rev-vdW-DF2 at 275 to 375 °C a dose converts or removes nearly all of the main solid in the one layer within reach, so with a deeper reach it might go on. Near or below the simulated amounts of N*, DFT's layers rebuild the face or react, so their saturation is unsure, and a real face may go on reacting.", "rev-vdW-DF2": {"outcomes": {"50 to 225 °C": "the cycles deposit an excess of the co-reactant's metal; the co-reactant by itself, from the clean face, goes on depositing its own metal", "250 °C": "the cycles deposit an excess of the co-reactant's metal, off the film's composition; the co-reactant by itself, from the clean face, goes on depositing its own metal", "275 °C": "the cycles deposit an excess of the co-reactant's metal, off the film's composition; a dose converts or removes nearly all of the main solid within reach, so the amounts may depend on that assumed depth; the co-reactant by itself, from the clean face, goes on depositing its own metal", "300 to 375 °C": "the cycles deposit an excess of the co-reactant's metal, off the film's composition, with solid AlN favoured; a dose converts or removes nearly all of the main solid within reach, so the amounts may depend on that assumed depth; the co-reactant by itself, from the clean face, goes on depositing its own metal", "400 °C": "the cycles deposit an excess of the co-reactant's metal; the co-reactant by itself, from the clean face, goes on depositing its own metal", "425 to 650 °C": "the cycles deposit an excess of the co-reactant's metal; a dose converts or removes nearly all of the main solid within reach, so the amounts may depend on that assumed depth; the co-reactant by itself, from the clean face, goes on depositing its own metal"}, "°C": [100, 150, 200, 250, 300, 350, 400], "Ti in a cycle": [0, 0.082, 0.018, 0.55, 3.7, 4.4, 0], "Al in a cycle": [460000, 6200000, 13000000, 12000000, 12000000, 1500, 24000], "Ti from the precursor alone": [0, 0, 0, "etches all within reach", "etches all within reach", "etches all within reach", "etches all within reach"], "atoms from AlH3(N(CH3)3) alone, in one dose after a long exposure of the clean face": [700000, 7500000, 13000000, 12000000, 110, 1900, 25000], "still_changing_in_the_last_cycle": "325 to 400 °C"}, "r²SCAN+rVV10": {"outcomes": {"50 to 150 °C": "the cycles deposit an excess of the co-reactant's metal; the co-reactant by itself, from the clean face, goes on depositing its own metal", "175 to 250 °C": "the cycles deposit an excess of the co-reactant's metal, off the film's composition; the co-reactant by itself, from the clean face, goes on depositing its own metal", "275 °C": "the cycles deposit an excess of the co-reactant's metal, off the film's composition; a dose converts or removes nearly all of the main solid within reach, so the amounts may depend on that assumed depth; the co-reactant by itself, from the clean face, goes on depositing its own metal", "300 to 325 °C": "the cycles deposit an excess of the co-reactant's metal, off the film's composition, with solid TiN favoured; a dose converts or removes nearly all of the main solid within reach, so the amounts may depend on that assumed depth; the co-reactant by itself, from the clean face, goes on depositing its own metal", "350 °C": "the cycles deposit an excess of the co-reactant's metal; a dose converts or removes nearly all of the main solid within reach, so the amounts may depend on that assumed depth; the co-reactant by itself, from the clean face, goes on depositing its own metal", "375 °C": "the cycles deposit an excess of the co-reactant's metal; the co-reactant by itself, from the clean face, goes on depositing its own metal", "400 to 650 °C": "the cycles deposit an excess of the co-reactant's metal; a dose converts or removes nearly all of the main solid within reach, so the amounts may depend on that assumed depth; the co-reactant by itself, from the clean face, goes on depositing its own metal"}, "°C": [100, 150, 200, 250, 300, 350, 400], "Ti in a cycle": [0, 0.08, 0.94, 1.3, 0.68, 0, 0], "Al in a cycle": [33000, 290000, 3200000, 12000000, 12000000, 280, 370], "Ti from the precursor alone": [0, 0, -0.021, "etches all within reach", "etches all within reach", "etches all within reach", "etches all within reach"], "atoms from AlH3(N(CH3)3) alone, in one dose after a long exposure of the clean face": [23000, 360000, 3200000, 670, 92, 150, 540], "still_changing_in_the_last_cycle": "100 to 125, 300 to 375 and 425 °C"}, "optB88-vdW": {"outcomes": {"50 to 150 °C": "the cycles deposit an excess of the co-reactant's metal; the co-reactant by itself, from the clean face, goes on depositing its own metal", "175 to 250 °C": "the cycles deposit an excess of the co-reactant's metal, off the film's composition; the co-reactant by itself, from the clean face, goes on depositing its own metal", "275 °C": "the cycles deposit an excess of the co-reactant's metal, off the film's composition; a dose converts or removes nearly all of the main solid within reach, so the amounts may depend on that assumed depth; the co-reactant by itself, from the clean face, goes on depositing its own metal", "300 to 325 °C": "the cycles deposit an excess of the co-reactant's metal, off the film's composition, with solid AlN favoured; a dose converts or removes nearly all of the main solid within reach, so the amounts may depend on that assumed depth; the co-reactant by itself, from the clean face, goes on depositing its own metal", "350 °C": "the cycles deposit an excess of the co-reactant's metal, off the film's composition, with solid TiN favoured; a dose converts or removes nearly all of the main solid within reach, so the amounts may depend on that assumed depth; the co-reactant by itself, from the clean face, goes on depositing its own metal", "375 to 650 °C": "the cycles deposit an excess of the co-reactant's metal; a dose converts or removes nearly all of the main solid within reach, so the amounts may depend on that assumed depth; the co-reactant by itself, from the clean face, goes on depositing its own metal"}, "°C": [100, 150, 200, 250, 300, 350, 400], "Ti in a cycle": [0, 0.093, 0.72, 1.9, 3.6, 0.31, 0], "Al in a cycle": [280000, 4300000, 13000000, 12000000, 12000000, 700, 410], "Ti from the precursor alone": [0, 0, 0, "etches all within reach", "etches all within reach", "etches all within reach", "etches all within reach"], "atoms from AlH3(N(CH3)3) alone, in one dose after a long exposure of the clean face": [490000, 5500000, 13000000, 320000, 74, 40, 430], "still_changing_in_the_last_cycle": "300 to 400 and 450 to 475 °C"}, "RPBE": {"outcomes": {"50 to 125 °C": "the cycles deposit an excess of the co-reactant's metal; the co-reactant by itself, from the clean face, goes on depositing its own metal", "150 to 650 °C": "the cycles deposit an excess of the co-reactant's metal; a dose converts or removes nearly all of the main solid within reach, so the amounts may depend on that assumed depth; the co-reactant by itself, from the clean face, goes on depositing its own metal"}, "°C": [100, 150, 200, 250, 300, 350, 400], "Ti in a cycle": [0, 0.018, 0, 0, 0, 0, 0], "Al in a cycle": [290000, 990000, 1700000, 1900000, 1600000, 1100000, 720000], "Ti from the precursor alone": [0, "etches all within reach", "etches all within reach", "etches all within reach", "etches all within reach", "etches all within reach", "etches all within reach"], "atoms from AlH3(N(CH3)3) alone, in one dose after a long exposure of the clean face": [320000, 1000000, 1700000, 1900000, 1600000, 1100000, 720000]}, "rev-vdW-DF2, if every adsorbate crowds every other": {"50 to 150 °C": "the cycles deposit an excess of the co-reactant's metal; the co-reactant by itself, from the clean face, goes on depositing its own metal", "175 to 275 °C": "the cycles deposit an excess of the co-reactant's metal, off the film's composition; the co-reactant by itself, from the clean face, goes on depositing its own metal", "300 to 375 °C": "the cycles deposit an excess of the co-reactant's metal, off the film's composition; a dose converts or removes nearly all of the main solid within reach, so the amounts may depend on that assumed depth; the co-reactant by itself, from the clean face, goes on depositing its own metal", "400 °C": "the cycles deposit an excess of the co-reactant's metal; a dose converts or removes nearly all of the main solid within reach, so the amounts may depend on that assumed depth; the co-reactant by itself, from the clean face, goes on depositing its own metal", "425 to 500 °C": "the cycles deposit an excess of the co-reactant's metal; the co-reactant by itself, from the clean face, goes on depositing its own metal", "525 to 650 °C": "the cycles deposit an excess of the co-reactant's metal; a dose converts or removes nearly all of the main solid within reach, so the amounts may depend on that assumed depth; the co-reactant by itself, from the clean face, goes on depositing its own metal"}, "rev-vdW-DF2, if a metal atom can join or leave the film with one halogen, as at a kink": {"50 to 75 °C": "the cycles deposit an excess of the co-reactant's metal, off the film's composition; the co-reactant by itself, from the clean face, goes on depositing its own metal", "100 to 200 °C": "the cycles deposit an excess of the co-reactant's metal, off the film's composition; a dose converts or removes nearly all of the main solid within reach, so the amounts may depend on that assumed depth; the co-reactant by itself, from the clean face, goes on depositing its own metal", "225 to 375 °C": "the cycles deposit an excess of the co-reactant's metal, off the film's composition, with solid AlN favoured; a dose converts or removes nearly all of the main solid within reach, so the amounts may depend on that assumed depth; the co-reactant by itself, from the clean face, goes on depositing its own metal", "400 to 650 °C": "the cycles deposit an excess of the co-reactant's metal; a dose converts or removes nearly all of the main solid within reach, so the amounts may depend on that assumed depth; the co-reactant by itself, from the clean face, goes on depositing its own metal"}}, "one_simulated_cycle": {"about": "Cycle 100 of rev-vdW-DF2's simulation at 250 °C, on each nm². Only the largest amounts are given.", "doses": [{"dose": "TiBr4", "gases_given_off_less_taken_up": {"TiBr4(g)": -13, "TiBr3(g)": 12, "AlBr3(g)": 4.2, "AlBr(g)": 0.11}, "left_after_its_purge": {"Al*": 8.6, "AlBr2*": 2.9, "TiBr2*": 2.7, "AlBr*": 1.4, "TiBr3*": 0.49}, "change_in_solids": {"Al(s)": -5.8, "Al3Ti(s)": 0.29}}, {"dose": "AlH3(N(CH3)3)", "gases_given_off_less_taken_up": {"H2(g)": 18000000, "AlH3(N(CH3)3)(g)": -12000000, "N(CH3)3(g)": 12000000, "AlH2Br(g)": 1.0, "TiBr4(g)": 0.37, "AlH3(g)": 0.34, "AlHBr2(g)": 0.24}, "left_after_its_purge": {"Al*": 8.7, "TiBr2*": 2.4, "AlBr2*": 2.2, "AlBr*": 1.4, "TiBr3*": 0.25}, "change_in_solids": {"Al(s)": 12000000, "Al3Ti(s)": 0.25}}]}, "simulated_window_up_to_400_°C": {"rev-vdW-DF2": "none", "r²SCAN+rVV10": "none", "optB88-vdW": "none", "RPBE": "none", "agreement": "No functional has one.", "rev-vdW-DF2, if every adsorbate crowds every other": "none", "rev-vdW-DF2, if a metal atom can join or leave the film with one halogen, as at a kink": "none"}}